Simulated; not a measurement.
{"material": "Mg(0001) on TaC(001) (rock salt structure)", "family": "metal films on conducting carbides and nitrides", "design": {"metal": "Mg(0001)", "substrate": "TaC(001)"}, "interface": "Mg(0001) on TaC(001) (rock salt structure)", "metal_structure": "hcp", "model": "A clean film on a clean face, at 0 K. It is strained to a common cell with at least six of its atoms to a layer, and never to a smaller one or a multiple of that, even where the two lattices match, so it usually meets the face at many different sites. The work of adhesion is the work to part them, or twice the metal's surface energy if that is less. The contact angle follows from it by the Young–Dupré equation.", "method": "r²SCAN+rVV10 with PAW at 450 eV, in the DFT code. The learned potential PET-MAD searched for the face's reconstruction and the film's placing, and DFT relaxed the lowest that it found, with the ceramic's lower half held and the film's outer layers rigid. There is no dipole correction. Each material's crystal and surface energy, and an insulator's band edges, were calculated once beforehand, and aren't among this design's timed runs.", "check_against_measurements": {"summary": "The work of adhesion was compared with published wetting, mostly read at second hand (Samsonov 1980, Xiao 1996, Nicholas 1998, Frage 2002, and others). Nearly all is of liquid drops, whose works were divided by 0.78, the median ratio of the liquids' measured tensions to the calculated surface energies. Only six pairs on these crystals were scored, too few for a verdict. Changes between Ag, Cu, Co and Ni on TiN were 0.89 J/m² off, against 1.68 for predicting none. The one change of substrate was 2.7 J/m² off, against a single doubtful angle for Co on ZrN, so the least change is supported only for a change of metal. On TiN and TiC, Ag, Cu, Co and Sn came out 0.5 to 1.2 J/m² too high. Pairs that reacted in the laboratory or were disputed were left out, though some are allowed here, such as Co on TiC. The angle was not scored, and the height is unchecked. Those six are all on the rock salt structure. Two that were found later, Cu on Mo₂C and Ag on Ti₂SnC, were missed by 0.1 and 0.2 J/m². The second was calculated to wet fully, so its value is just twice silver's surface energy. The other structures are unchecked, as are films of Sb, Bi and compounds.", "properties": {"work of adhesion": {"bar": "missed, with an error in a change of 1.30 J/m² where at most 0.45 was allowed, on 4 independent changes where 8 were needed", "least_change_taken_as_resolved": "1.5 J/m²"}}}, "caution": "Some of these results are doubtful; see the notes after them.", "work_of_adhesion_J_per_m2": 1.33, "work_to_part_J_per_m2": 1.64, "work_to_part_before_sides_relax_J_per_m2": 2.3, "work_to_part_by_PET_MAD_J_per_m2": 1.3, "contact_angle_degrees": 0, "metal_surface_energy_J_per_m2": 0.66, "ceramic_surface_energy_mean_of_both_faces_J_per_m2": 2.14, "first_layer_above_highest_ceramic_atom_angstrom": 2.3, "first_layer_to_nearest_ceramic_atom": {"Mg–C": {"least_angstrom": 2.25, "mean_angstrom": 2.41}, "Mg–Ta": {"least_angstrom": 2.92, "mean_angstrom": 3.1}}, "in_the_top_angstrom_of_a_cell_of_the_bare_face": "1 C and 1 Ta", "area_angstrom2": 109.1, "film_principal_strains": [0.0471, -0.0107], "angle_as_laid_between_film_shortest_in_plane_bond_and_face_shortest_repeat_degrees": 14.0, "k_mesh": [3, 3, 1], "structure_relaxed_by_PET_MAD": {"cell_angstrom": [[3.15, 9.449, 0.0], [-9.449, 6.299, 0.0], [0.0, 0.0, 27.866]], "elements": ["C", "C", "C", "C", "C", "C", "C", "C", "C", "C", "C", "Ta", "Ta", "Ta", "Ta", "Ta", "Ta", "Ta", "Ta", "Ta", "Ta", "Ta", "C", "C", "C", "C", "C", "C", "C", "C", "C", "C", "C", "Ta", "Ta", "Ta", "Ta", "Ta", "Ta", "Ta", "Ta", "Ta", "Ta", "Ta", "C", "C", "C", "C", "C", "C", "C", "C", "C", "C", "C", "Ta", "Ta", "Ta", "Ta", "Ta", "Ta", "Ta", "Ta", "Ta", "Ta", "Ta", "C", "C", "C", "C", "C", "C", "C", "C", "C", "C", "C", "Ta", "Ta", "Ta", "Ta", "Ta", "Ta", "Ta", "Ta", "Ta", "Ta", "Ta", "Mg", "Mg", "Mg", "Mg", "Mg", "Mg", "Mg", "Mg", "Mg", "Mg", "Mg", "Mg", "Mg", "Mg", "Mg", "Mg", "Mg", "Mg", "Mg", "Mg", "Mg", "Mg", "Mg", "Mg", "Mg", "Mg", "Mg", "Mg", "Mg", "Mg", "Mg", "Mg", "Mg", "Mg", "Mg", "Mg", "Mg", "Mg", "Mg", "Mg", "Mg", "Mg", "Mg", "Mg", "Mg", "Mg", "Mg", "Mg"], "positions_angstrom": [[-4.726, 7.873, 5.5], [-4.726, 11.023, 5.5], [-4.726, 14.172, 5.5], [-1.576, 4.724, 5.5], [-1.576, 7.873, 5.5], [-1.576, 11.023, 5.5], [-4.726, 4.724, 5.5], [-7.875, 7.873, 5.5], [1.574, 4.724, 5.5], [1.574, 7.873, 5.5], [-1.576, 1.574, 5.5], [-6.3, 6.298, 5.703], [-6.3, 9.448, 5.703], [-6.3, 12.598, 5.703], [-3.15, 3.149, 5.703], [-3.15, 6.298, 5.703], [-3.15, 9.448, 5.703], [-3.15, 12.598, 5.703], [3.149, 9.448, 5.703], [-0.001, 3.149, 5.703], [-0.001, 6.298, 5.703], [-0.001, 9.448, 5.703], [-6.299, 6.299, 7.799], [-6.299, 9.449, 7.799], [-6.299, 12.599, 7.799], [-3.15, 3.15, 7.799], [-3.15, 6.299, 7.799], [-3.15, 9.449, 7.799], [-3.15, 12.599, 7.799], [0.0, 0.0, 7.799], [0.0, 3.15, 7.799], [0.0, 6.299, 7.799], [0.0, 9.449, 7.799], [-4.724, 7.874, 7.799], [-4.724, 11.024, 7.799], [-4.724, 14.173, 7.799], [-1.575, 4.724, 7.799], [-1.575, 7.874, 7.799], [-1.575, 11.024, 7.799], [-4.724, 4.724, 7.799], [-7.874, 7.874, 7.799], [1.575, 4.724, 7.799], [1.575, 7.874, 7.799], [-1.575, 1.575, 7.799], [-4.719, 7.876, 10.053], [-4.711, 11.023, 10.037], [-4.719, 14.175, 10.041], [-1.572, 4.724, 10.053], [-1.575, 7.869, 10.083], [-1.57, 11.025, 10.042], [-4.716, 4.731, 10.031], [-7.869, 7.878, 10.033], [1.575, 4.729, 10.036], [1.58, 7.869, 10.043], [-1.577, 1.567, 10.037], [-6.297, 6.304, 10.011], [-6.293, 9.456, 10.01], [-6.288, 12.598, 10.014], [-3.141, 3.151, 10.012], [-3.136, 6.308, 10.036], [-3.131, 9.44, 10.029], [-3.142, 12.607, 10.015], [0.006, 0.003, 10.008], [0.003, 3.148, 10.01], [-0.012, 6.306, 10.03], [-0.013, 9.429, 10.022], [-6.301, 6.313, 12.278], [-6.292, 9.461, 12.277], [-6.283, 12.604, 12.298], [-3.143, 3.145, 12.276], [-3.159, 6.294, 12.346], [-3.149, 9.461, 12.314], [-3.136, 12.615, 12.307], [3.151, 9.449, 12.273], [0.004, 3.146, 12.273], [0.008, 6.289, 12.314], [-0.0, 9.438, 12.288], [-4.725, 7.889, 12.17], [-4.715, 11.05, 12.152], [-4.72, 14.189, 12.163], [-1.571, 4.716, 12.173], [-1.583, 7.864, 12.258], [-1.562, 11.031, 12.154], [-4.73, 4.722, 12.148], [-7.877, 7.883, 12.156], [1.595, 4.718, 12.154], [1.584, 7.864, 12.156], [-1.57, 1.561, 12.161], [-2.946, 12.872, 14.556], [-3.28, 9.818, 14.517], [0.066, 9.464, 14.498], [-3.608, 5.931, 14.559], [-1.785, 7.674, 15.571], [3.088, 9.428, 14.509], [-2.986, 3.013, 14.497], [0.259, 6.045, 14.515], [-6.104, 12.628, 14.545], [0.063, 3.002, 14.492], [-6.358, 9.546, 14.503], [-6.525, 6.499, 14.495], [-4.064, 11.819, 17.161], [-4.817, 8.636, 17.034], [-1.684, 9.878, 17.296], [-6.017, 5.566, 17.262], [-3.019, 6.252, 17.538], [0.523, 7.415, 17.263], [-3.965, 3.332, 17.271], [-0.825, 4.264, 17.091], [-7.145, 11.116, 17.116], [1.465, 10.568, 17.071], [-8.02, 8.011, 17.041], [-5.898, 14.343, 17.214], [-2.548, 13.273, 19.803], [-3.598, 10.124, 19.803], [-0.448, 10.911, 19.803], [-4.648, 6.974, 19.803], [-1.498, 7.762, 19.803], [1.652, 8.549, 19.803], [-2.548, 4.612, 19.803], [0.602, 5.399, 19.803], [-5.698, 12.486, 19.803], [-0.448, 2.25, 19.803], [-6.747, 9.336, 19.803], [-7.797, 6.187, 19.803], [-3.948, 11.961, 22.366], [-4.998, 8.811, 22.366], [-1.848, 9.599, 22.366], [-6.048, 5.662, 22.366], [-2.898, 6.449, 22.366], [0.252, 7.237, 22.366], [-3.948, 3.3, 22.366], [-0.798, 4.087, 22.366], [-7.097, 11.174, 22.366], [1.302, 10.386, 22.366], [-8.147, 8.024, 22.366], [-6.048, 14.323, 22.366]]}, "structure_relaxed_by_DFT": {"cell_angstrom": [[3.15, 9.449, 0.0], [-9.449, 6.299, 0.0], [0.0, 0.0, 27.866]], "elements": ["C", "C", "C", "C", "C", "C", "C", "C", "C", "C", "C", "Ta", "Ta", "Ta", "Ta", "Ta", "Ta", "Ta", "Ta", "Ta", "Ta", "Ta", "C", "C", "C", "C", "C", "C", "C", "C", "C", "C", "C", "Ta", "Ta", "Ta", "Ta", "Ta", "Ta", "Ta", "Ta", "Ta", "Ta", "Ta", "C", "C", "C", "C", "C", "C", "C", "C", "C", "C", "C", "Ta", "Ta", "Ta", "Ta", "Ta", "Ta", "Ta", "Ta", "Ta", "Ta", "Ta", "C", "C", "C", "C", "C", "C", "C", "C", "C", "C", "C", "Ta", "Ta", "Ta", "Ta", "Ta", "Ta", "Ta", "Ta", "Ta", "Ta", "Ta", "Mg", "Mg", "Mg", "Mg", "Mg", "Mg", "Mg", "Mg", "Mg", "Mg", "Mg", "Mg", "Mg", "Mg", "Mg", "Mg", "Mg", "Mg", "Mg", "Mg", "Mg", "Mg", "Mg", "Mg", "Mg", "Mg", "Mg", "Mg", "Mg", "Mg", "Mg", "Mg", "Mg", "Mg", "Mg", "Mg", "Mg", "Mg", "Mg", "Mg", "Mg", "Mg", "Mg", "Mg", "Mg", "Mg", "Mg", "Mg"], "positions_angstrom": [[-4.726, 7.873, 5.5], [-4.726, 11.023, 5.5], [-4.726, 14.172, 5.5], [-1.576, 4.724, 5.5], [-1.576, 7.873, 5.5], [-1.576, 11.023, 5.5], [-4.726, 4.724, 5.5], [-7.875, 7.873, 5.5], [1.574, 4.724, 5.5], [1.574, 7.873, 5.5], [-1.576, 1.574, 5.5], [-6.3, 6.298, 5.703], [-6.3, 9.448, 5.703], [-6.3, 12.598, 5.703], [-3.15, 3.149, 5.703], [-3.15, 6.298, 5.703], [-3.15, 9.448, 5.703], [-3.15, 12.598, 5.703], [3.149, 9.448, 5.703], [-0.001, 3.149, 5.703], [-0.001, 6.298, 5.703], [-0.001, 9.448, 5.703], [-6.299, 6.299, 7.799], [-6.299, 9.449, 7.799], [-6.299, 12.599, 7.799], [-3.15, 3.15, 7.799], [-3.15, 6.299, 7.799], [-3.15, 9.449, 7.799], [-3.15, 12.599, 7.799], [0.0, 0.0, 7.799], [0.0, 3.15, 7.799], [0.0, 6.299, 7.799], [0.0, 9.449, 7.799], [-4.724, 7.874, 7.799], [-4.724, 11.024, 7.799], [-4.724, 14.173, 7.799], [-1.575, 4.724, 7.799], [-1.575, 7.874, 7.799], [-1.575, 11.024, 7.799], [-4.724, 4.724, 7.799], [-7.874, 7.874, 7.799], [1.575, 4.724, 7.799], [1.575, 7.874, 7.799], [-1.575, 1.575, 7.799], [-4.722, 7.876, 10.06], [-4.718, 11.019, 10.036], [-4.721, 14.176, 10.038], [-1.575, 4.723, 10.058], [-1.575, 7.868, 10.066], [-1.573, 11.024, 10.045], [-4.72, 4.725, 10.025], [-7.872, 7.874, 10.031], [1.577, 4.729, 10.035], [1.575, 7.871, 10.047], [-1.574, 1.57, 10.033], [-6.298, 6.301, 9.999], [-6.301, 9.453, 9.994], [-6.29, 12.598, 9.992], [-3.143, 3.145, 10.001], [-3.145, 6.304, 10.003], [-3.136, 9.442, 10.002], [-3.152, 12.602, 9.99], [0.001, 0.0, 9.996], [0.007, 3.15, 9.995], [-0.006, 6.3, 10.004], [-0.01, 9.436, 10.0], [-6.304, 6.307, 12.249], [-6.296, 9.455, 12.249], [-6.285, 12.599, 12.269], [-3.143, 3.141, 12.245], [-3.157, 6.292, 12.314], [-3.15, 9.453, 12.285], [-3.14, 12.609, 12.272], [3.148, 9.447, 12.247], [0.006, 3.143, 12.244], [0.004, 6.29, 12.281], [-0.003, 9.438, 12.249], [-4.726, 7.883, 12.184], [-4.717, 11.045, 12.158], [-4.718, 14.182, 12.168], [-1.571, 4.716, 12.185], [-1.586, 7.859, 12.233], [-1.568, 11.03, 12.167], [-4.727, 4.72, 12.149], [-7.882, 7.876, 12.163], [1.594, 4.718, 12.16], [1.585, 7.862, 12.168], [-1.571, 1.562, 12.163], [-2.9, 12.898, 14.576], [-3.28, 9.857, 14.535], [0.054, 9.443, 14.494], [-3.644, 5.876, 14.607], [-1.809, 7.662, 15.517], [3.069, 9.427, 14.514], [-2.978, 2.982, 14.503], [0.304, 6.068, 14.528], [-6.053, 12.624, 14.556], [0.058, 3.02, 14.497], [-6.354, 9.544, 14.508], [-6.54, 6.491, 14.509], [-4.045, 11.878, 17.203], [-4.837, 8.661, 17.08], [-1.711, 9.851, 17.307], [-6.037, 5.591, 17.299], [-3.025, 6.282, 17.544], [0.449, 7.396, 17.302], [-3.972, 3.343, 17.298], [-0.846, 4.268, 17.12], [-7.147, 11.143, 17.144], [1.434, 10.557, 17.111], [-8.048, 8.02, 17.075], [-5.95, 14.365, 17.245], [-2.576, 13.282, 19.801], [-3.626, 10.132, 19.801], [-0.476, 10.92, 19.801], [-4.676, 6.983, 19.801], [-1.526, 7.77, 19.801], [1.624, 8.558, 19.801], [-2.576, 4.62, 19.801], [0.574, 5.408, 19.801], [-5.725, 12.495, 19.801], [-0.476, 2.258, 19.801], [-6.775, 9.345, 19.801], [-7.825, 6.195, 19.801], [-3.976, 11.97, 22.364], [-5.026, 8.82, 22.364], [-1.876, 9.607, 22.364], [-6.075, 5.67, 22.364], [-2.926, 6.458, 22.364], [0.224, 7.245, 22.364], [-3.976, 3.308, 22.364], [-0.826, 4.096, 22.364], [-7.125, 11.182, 22.364], [1.274, 10.395, 22.364], [-8.175, 8.033, 22.364], [-6.075, 14.332, 22.364]]}, "work_of_adhesion_is_capped": "The calculated work to part is larger than the metal's own work of cohesion, so the work of adhesion is the latter. The work to part is the interface's, and a margin of under about 0.1 J/m² doesn't settle which would break first.", "notes_on_the_results": {"warnings": ["The first layer's atoms have moved sideways against one another by 1.0 Å in rms, so that layer has turned or rearranged under the rest of the film, and the results are for that structure. In PET-MAD this placing takes 1.30 J/m² to part, against a median of 1.30 for all 16."]}, "run_times": ["search of a film's placings with PET-MAD (136 atoms): 109 s on 16 vCPUs (AMD EPYC).", "r²SCAN+rVV10 relaxation of a slab, 5 runs (48 to 136 atoms): 23 to 647 s each on 16 vCPUs (AMD EPYC)."]}